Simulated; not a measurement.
{"formula": "Fr2CuAsBr6", "space_group": "Fm-3m", "property": "effective masses", "method": {"name": "r²SCAN+rVV10 without spin–orbit coupling or phonons, as the bare bands' conductivity masses, averaged over each edge's carriers at 300 K", "program": "The DFT code and BoltzTraP2 26.3.1"}, "notes": ["The distance to the next band is the least at one k-point, among the states within 0.1 eV of the edge.", "The remaining notes are on the crystal's structure and ground state.", "Nearly all the compounds of Fr from which the hull is built are copies of like elements' compounds, so a missing competing phase is likelier than usual.", "r²SCAN binds monovalent Cu in halides too weakly against divalent Cu and the metal, by 0.3 to 0.5 eV for each Cu atom in our tests against measurement. So it makes the real CuCl, CuBr and CuI unstable, and halides with less Cu too stable.", "r²SCAN+rVV10 puts Cu's and Ag's filled d levels too high, so such a compound's gap is typically 1 to 2 eV too narrow, and can close."], "caution": "Some of these results are doubtful; see the notes after them.", "structure": {"cell": {"a": 10.67}, "sites": [["Fr", "8c", 0.25, 0.25, 0.25], ["Cu", "4a", 0, 0, 0], ["As", "4b", 0.5, 0.5, 0.5], ["Br", "24e", 0.2477, 0, 0]], "relaxed_in": "r²SCAN+rVV10", "starting_structure": "a guess, made by putting other elements into a known structure and scaling its cell"}, "values": {"electron_mass_mₑ": 0.26, "electron_density_of_states_mass_mₑ": 0.66, "effective_density_of_conduction_states_at_300_K_per_cm3": 1.3e+19, "conduction_bottom_at": "L", "distance_to_the_next_conduction_band_eV": 2.33, "hole_mass_mₑ": 0.41, "hole_density_of_states_mass_mₑ": 1.2, "effective_density_of_valence_states_at_300_K_per_cm3": 3.2e+19, "valence_top_at": "X", "distance_to_the_next_valence_band_eV": 0.35}, "ground_state": {"method": "r²SCAN+rVV10", "program": "dft", "energy_above_hull_meV_per_atom": 28, "magnetic_order": "none"}, "notes_on_the_results": {"notes": ["The gap of these bands, 0.33 eV, is well under HSE06's with spin–orbit coupling, 1.01, so a light band's mass is probably too light."], "on_the_method": {"known_error": "These bands' gap is far from HSE06's, which our tests don't cover, and a light band's mass can then be off by a factor of two or more."}}, "run_times": {"this_property": ["r²SCAN+rVV10 single point with band energies (10 atoms, 4×4×4 k-mesh, bands at 16 k-points): 31 s on 4 vCPUs (Intel Xeon).", "r²SCAN+rVV10 single point with band energies, 5 runs (10 atoms, 4×4×4 k-mesh): from 8 s (bands at 92 k-points) to 49 s (bands at 320 k-points) on 16 vCPUs, summing to 2.2 min.", "BoltzTraP2, band interpolation and Boltzmann transport (10 atoms, 3 bands, 460 irreducible k-points): 12 s on 4 vCPUs (Intel Xeon).", "Together these used 39 vCPU-minutes."]}}